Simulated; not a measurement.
{"formula": "Na3Sr3AlP4", "space_group": "P6_3mc", "property": "Bader charges", "method": {"name": "r²SCAN+rVV10, with Bader's analysis of the density", "program": "our DFT code", "known_error": "In our tests on over 100 crystals, our DFT code's and VASP's mean charges of an element differed by 0.01 e in the median, and by about 0.3 e at most, in perchlorates, where our DFT code's match a calculation with all the electrons."}, "notes": ["A Bader charge is not an oxidation state: in a salt it's usually smaller, and in an alloy it also counts how the atoms share the space.", "Our own script averages the atoms' charges, and gives any maximum of the density on a bond between two like atoms of a non-metal or metalloid to those atoms.", "The remaining notes are on the crystal's structure and ground state.", "The gap in r²SCAN+rVV10 is typically 20 to 30% too narrow, by our tests."], "values": {"mean_charges_e": {"Na": 0.81, "Sr": 1.4, "Al": 2.06, "P": -2.17}, "mean_basin_volumes_Å3": {"Na": 11.3, "Sr": 19.9, "Al": 6.5, "P": 44.5}}, "structure": {"cell": {"a": 9.349, "c": 7.361}, "sites": [["Na", "6c", 0.1335, 0.8665, 0], ["Sr", "6c", 0.4757, 0.5243, 0.3325], ["Al", "2b", "1/3", "2/3", 0.7105], ["P", "2b", "1/3", "2/3", 0.0441], ["P", "6c", 0.1913, 0.8087, 0.6144]], "relaxed_in": "r²SCAN+rVV10", "starting_structure": "a calculated one from the Materials Project"}, "ground_state": {"method": "r²SCAN+rVV10", "program": "our DFT code", "energy_above_hull_meV_per_atom": 0, "magnetic_order": "none"}, "run_times": {"this_property": ["Our DFT code, r²SCAN+rVV10 single point with Bader charges (22 atoms, 80 k-points): 70 s on 4 vCPUs (Intel Xeon)."]}}